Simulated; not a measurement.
{"formula": "PbNpBr6", "space_group": "R-3", "property": "band gap", "method": {"name": "HSE06, without phonons or spin–orbit coupling", "program": "dft", "known_error": "We have no test on such magnets, and in our tests on four magnetic dioxides of actinides HSE06 missed the measured gap by 0.3 eV on average."}, "notes": ["The least direct gap is taken within one spin.", "HSE06's band edges were sought on its k-mesh, at points where the ground state's bands lie at or near their edges, and where its own levels pointed to a narrower gap. So a place that symmetry doesn't fix is usually taken from those bands, and is only rough.", "Spin–orbit coupling, which is left out, splits a partly filled f shell, and may change this gap markedly.", "Coordinates of k are in the reciprocal axes of the conventional cell.", "The remaining notes are on the crystal's structure and ground state.", "A partly filled 5f shell has several states in r²SCAN, and a calculation can end in one that is up to 0.1 eV per atom above the lowest, with another gap and another ranking of the magnetic orders.", "The ground state's moments on neptunium are the spins alone, without the orbital moments that spin–orbit coupling brings. The real moments on neptunium, and their order, may be quite different, or they may vanish.", "r²SCAN puts the filled 5f levels of neptunium too high and the empty ones too low, so the real gap may be much wider than r²SCAN's, as it was by 1.5 to 2 eV in our tests of three dioxides.", "r²SCAN+rVV10 can choose the wrong magnetic order, or give one to a crystal that really has none."], "caution": "The crystal's structure or ground state is in some doubt; see the notes after the results.", "values": {"band_gap_eV": 2.53, "gap_type": "indirect", "valence_top_at": "zone-boundary point k = (0, 0, 1.5)", "conduction_bottom_at": "zone-boundary point k = (0, 0.5, 1)", "least_direct_gap_eV": 2.71, "least_direct_gap_at": "near k = (0.33, 0, 1.33)", "band_gap_with_spin_orbit_eV": null}, "structure": {"cell": {"a": 6.979, "c": 19.492}, "sites": [["Pb", "3a", 0, 0, 0], ["Np", "3b", 0, 0, 0.5], ["Br", "18f", -0.006, 0.3562, 0.086]], "relaxed_in": "r²SCAN+rVV10", "starting_structure": "a calculated one from the Alexandria database"}, "ground_state": {"method": "r²SCAN+rVV10", "program": "dft", "energy_above_hull_meV_per_atom": 0, "band_gap_eV": 1.42, "band_gap_with_spin_orbit_eV": 1.29, "magnetic_order": "ferromagnetic", "kind_of_order_is_decided_in_this_method": false}, "notes_on_the_results": {"notes": ["Both edges belong to the majority spin.", "HSE06 with spin–orbit coupling isn't set up here for magnets. The change that the coupling makes in r²SCAN+rVV10 would leave a gap of 2.40 eV, but what it does to this partly filled shell there needn't hold in HSE06.", "The remaining notes are on the crystal's structure and ground state.", "The magnetic order is undecided, since the lowest states are too close to rank with confidence.", "The gap depends on the order: in r²SCAN+rVV10 and on the same k-points, another state, with opposed spins and no net moment, has a gap that is 0.07 eV wider."]}, "run_times": {"this_property": ["HSE06 single point with band energies, 2 runs (8 atoms, 3×3×3 k-mesh, bands at 4 k-points, spin-polarised): 87 s to 4.9 min each on 16 vCPUs (Intel Xeon).", "PBEsol+U single point, 2 runs (8 atoms, 16 k-points, spin-polarised): 9 to 13 s each on 4 vCPUs (Intel Xeon).", "PBEsol+U search for the lowest filling of the orbitals (8 atoms, 16 k-points, spin-polarised, light settings): 29 s on 4 vCPUs (Intel Xeon).", "Together these used 1.8 vCPU-hours."]}}